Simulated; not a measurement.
{"formula": "CsRbYb2P2", "space_group": "P4mm", "property": "spin–orbit splittings at the band edges", "method": {"name": "r²SCAN with spin–orbit coupling", "program": "dft", "known_error": "In our tests on 11 semiconductors with no atom heavier than tellurium, r²SCAN's split-off energies were typically 5% under the measured ones (in Carrier and Wei, arXiv:cond-mat/0403409), while its gaps are usually too narrow, and its spin splittings have had only one test against measurement (Sakano et al., arXiv:1205.3005)."}, "notes": ["The bands, and so the gap, were made self-consistent with spin–orbit coupling, with no atom moved.", "The remaining notes are on the crystal's structure and ground state.", "r²SCAN binds trivalent Yb too weakly, by about 0.6 eV for each Yb atom beyond its usual error, and divalent YbCl₂ by 0.4, in our tests against measurement.", "r²SCAN puts ytterbium's filled 4f states too high, so the real gap may be much wider than r²SCAN's.", "With spin–orbit coupling a gap in r²SCAN+rVV10 is usually too narrow, so it needn't be nearer the real one than the gap without."], "structure": {"cell": {"a": 4.954, "c": 7.945}, "sites": [["Cs", "1a", 0, 0, 0], ["Rb", "1b", 0.5, 0.5, 0.2464], ["Yb", "2c", 0.5, 0, 0.6214], ["P", "1a", 0, 0, 0.4483], ["P", "1b", 0.5, 0.5, 0.7971]], "relaxed_in": "r²SCAN+rVV10", "starting_structure": "a calculated one from the Open Quantum Materials Database"}, "values": {"r²SCAN_gap_without_the_coupling_eV": 0.14, "r²SCAN_gap_with_the_coupling_eV": 0.0}, "ground_state": {"method": "r²SCAN+rVV10", "program": "dft", "energy_above_hull_meV_per_atom": 48, "magnetic_order": "none"}, "notes_on_the_results": {"notes": ["With the coupling any gap is under 0.05 eV in this functional, so there are no band edges to tell of.", "The remaining notes are on the crystal's structure and ground state.", "Spin–orbit coupling takes the ground state's density of states at the Fermi level from 0.00 to 10.44 per eV per atom."]}, "run_times": {"this_property": ["r²SCAN single point, 2 runs (6 atoms): 8 s (75 k-points) and 14 s (192 k-points) on 4 vCPUs (Intel Xeon).", "r²SCAN single point with band energies, 2 runs (6 atoms, 128 k-points): 22 s (bands at 10 k-points) and 31 s (bands at 73 k-points) on 4 vCPUs (Intel Xeon).", "r²SCAN+SOC single point with band energies (6 atoms, 72 k-points, with a search for the band edges over many further k-points): 41 s on 16 vCPUs (Intel Xeon).", "Together these used 16 vCPU-minutes."]}}